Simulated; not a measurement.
{"formula": "Ca2Cu3Zn2", "space_group": "C2/m", "property": "optical response and colour of a metal", "method": {"name": "r²SCAN", "program": "dft", "known_error": "In our tests on 21 metals, its reflectance near 633 nm missed the measured one by 4 percentage points in the median, but by 19 to 28 in copper, TiN and AuAl₂, and in an earlier test by 38 in VN."}, "notes": ["The spectrum is that of independent particles, without local fields or spin–orbit coupling. The free electrons' damping isn't calculated, but taken as 0.1 eV. The transitions between bands are smeared by 0.1 eV, and their lifetimes, which would smooth peaks and dips, are left out.", "A reflectance is a flat surface's at normal incidence, and the colour is that of its mirror reflection in daylight. They and ε are means over polarisations. The film is free-standing and has that mean ε, and the sunlight is AM1.5G. The sphere is far smaller than the wavelength, and a value for a range is a mean over photon energy.", "r²SCAN puts the filled d bands of Cu too high, so any transitions from them begin too low, in a true metal by some tenths of an eV.", "The lowest plasmon is taken as the first energy at which ε₁ rises through zero with an ε₂ under 2, or under 5 if that zero is sharp. The strongest peak of energy loss can lie far higher. Over 8 eV ε₁ often grazes zero, so the plasmon can be many eV wide, and another zero could have counted. Its energy hasn't been tested against measurement."], "structure": {"cell": {"a": 10.568, "b": 3.994, "c": 6.99, "beta": 117.65}, "sites": [["Ca", "4i", 0.3654, 0, 0.2465], ["Cu", "2a", 0, 0, 0], ["Cu", "4i", 0.1589, 0, 0.4252], ["Zn", "4i", 0.3693, 0, 0.7982]], "relaxed_in": "r²SCAN", "starting_structure": "a calculated one from the Alexandria database"}, "values": {"unscreened_plasma_energy_of_free_electrons_eV": 5.52, "least_unscreened_plasma_energy_over_polarisations_eV": 3.59, "polarisation_of_plasmon_and_onset": "in the direction in which the crystal conducts best", "lowest_plasmon_eV": 11.03, "interband_onset_eV": null, "reflectance_percent": {"450 nm": 48, "550 nm": 64, "633 nm": 71, "650 nm": 73}, "permittivity_at_633_nm": {"ε1": -9.8, "ε2": 7.1}, "interband_ε2": {"0.5 eV": 70, "0.75 eV": 49, "1 eV": 35, "1.25 eV": 20, "1.5 eV": 11, "2 eV": 6.7, "3 eV": 6.5, "5 eV": 3.5}, "plasmonic_quality_−ε1/ε2_at_633_nm": 1.4, "colour_CIELAB": {"L*": 84, "a*": 1, "b*": 14, "C*": 14}, "sunlight_absorbed_by_an_opaque_piece_percent": 29, "daylight_through_a_10_nm_film_percent": 47, "width_of_hyperbolic_range_eV": 0.0, "absorption_of_a_small_sphere_in_water_um2_per_um3": {"400 to 700 nm": 32, "700 to 1350 nm": 3.8}, "mean_interband_ε2_from_800_to_2500_nm": 34}, "ground_state": {"method": "r²SCAN", "program": "dft", "energy_above_hull_meV_per_atom": 47, "magnetic_order": "none"}, "notes_on_the_results": {"notes": ["The free electrons' plasma energy is 5.52 eV (6.3 along b, 6.2 at 41° from c and 3.6 at 14° from a). The plasmon is given for light polarised in the direction in which the crystal conducts best. With the transitions between bands, the lowest plasmon lies at 11.03 eV, where that polarisation's ε₁ rises through zero and ε₂, with the free electrons' part, is 0.86.", "Up to 8 eV, the mean ε₂ of the transitions between bands has a local peak of 4.3 at 5.6 eV. For light polarised in the direction in which the crystal conducts best, the ε₂ of the transitions between bands is already over 1 at 0.3 eV, the lowest energy that is looked at, so no onset is given. A clear window, in which it stays under 1 just above the plasmon, is looked for only where the plasmon lies under 5 eV.", "At 633 nm, by axis, ε is −15 + 6.3i along b, −11 + 4.9i at 42° from c and −3.4 + 10i at 15° from a. Depending on the polarisation, the reflectance runs from 51 to 83%, a contrast of 33 points by the unrounded values.", "The absorption of a small sphere of it in water has no strong, clear peak between 0.5 and 5 eV, but rises to 100 μm² per μm³ by 5 eV. The sphere's plasmon needs ε₁ near −3.5 and a small ε₂.", "From 4.84 eV to 5.77 eV, ε₁ is negative for one polarisation and positive for another, and that is the widest of several such stretches. But to count as hyperbolic it has to be larger in size than ε₂ in both, and no such range is 0.05 eV wide. Within that stretch it comes nearest at 5.16 eV, where ε is −1.6 + 3.6i nearly perpendicular to the ab plane and 0.95 + 4.3i at 9° from a."]}, "run_times": {"this_property": ["r²SCAN single point with independent-particle optics (7 atoms, 480 k-points, 240-point k-mesh for the optics, 101 bands, k·p interpolation between the k-points): 85 s on 4 vCPUs (AMD EPYC)."]}}